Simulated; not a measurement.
{"formula": "V5RhPt4", "space_group": "P4/mmm", "property": "orbital make-up of the electronic states", "method": {"name": "r²SCAN, with Löwdin's projections of the states", "program": "our DFT code", "known_error": "In our tests on 61 crystals, our DFT code and VASP agreed within 0.05 eV on a centre and 1 point on a share nine times in ten, but another choice of orbitals often changes a share by 10 to 60% of itself, and typically moves a centre by 0.1 eV, or by 0.3 for an early metal's d and 0.7 for a metal's p."}, "notes": ["Our DFT code projects the states on free atoms' orbitals, made orthogonal by Löwdin's method, and our own script averages over energy, so counts and shares are approximate.", "A shell's centre is the mean energy of the middle 80% of its filled states, over all its element's atoms, and its marks are the means around their 10% and 90% points. Its count includes its share of the bonds, so a formally empty shell has one too.", "Energies are from the Fermi level, and states are counted down to −12 eV, or −17 for V 3d. A shell may have gaps between its marks, so its centre is a mean and needn't be a level. Weight in a distant band can pull a mark far out, and the centre too.", "Densities of states are of both spins, and are converged to about 5%, except beside narrow peaks and in dips. Those at the Fermi level are averaged over about 0.1 eV, so beside a steep edge they take in its tail.", "The rest of the states lies in shells that aren't named, such as most elements' outer s, or in no orbital, as between the atoms. Most metals' empty p shells aren't projected on, so their neighbours' counts and shares take in part of that weight.", "These states are calculated without spin–orbit coupling, which would split Pt 5d.", "The remaining notes are on the crystal's structure and ground state.", "r²SCAN can give a metal moments that are too large, or that the real one lacks, and can choose the wrong order."], "values": {"filled_shells": {"V 3d": {"electrons_per_atom": 3.9, "centre_eV": -1.86, "lower_mark_eV": -5.2, "upper_mark_eV": -0.3}, "Rh 4d": {"electrons_per_atom": 8.2, "centre_eV": -3.19, "lower_mark_eV": -4.9, "upper_mark_eV": -1.1}, "Pt 5d": {"electrons_per_atom": 8.8, "centre_eV": -4.34, "lower_mark_eV": -6.2, "upper_mark_eV": -2.1}}, "states_at_the_fermi_level_per_eV_per_atom": 0.63, "mean_states_per_eV_per_atom_in_ranges_from_the_fermi_level": {"−1.5 to 0 eV": 1.04, "−0.3 to 0 eV": 0.8, "0 to 0.3 eV": 0.79, "0 to 1.5 eV": 0.93}, "shares_at_the_fermi_level_percent": {"V 3d": 73, "Pt 5d": 12, "Rh 4d": 4, "the rest": 11}, "states_at_the_fermi_level_per_eV_per_atom_of_its_element": {"V 3d": 0.92, "Rh 4d": 0.23, "Pt 5d": 0.19}}, "structure": {"cell": {"a": 2.71, "c": 19.15}, "sites": [["V", "1a", 0, 0, 0], ["V", "2g", 0, 0, 0.2023], ["V", "2g", 0, 0, 0.4051], ["Rh", "1d", 0.5, 0.5, 0.5], ["Pt", "2h", 0.5, 0.5, 0.1013], ["Pt", "2h", 0.5, 0.5, 0.3028]], "relaxed_in": "r²SCAN", "starting_structure": "a calculated one from the Alexandria database"}, "ground_state": {"method": "r²SCAN", "program": "our DFT code", "energy_above_hull_meV_per_atom": 42, "magnetic_order": "antiferromagnetic"}, "notes_on_the_results": {"notes": ["Within 1.5 eV of the Fermi level the density of states, per eV and atom and averaged over about 0.1 eV, is highest (1.71) at the upper end of that range. Within 1.5 eV of the Fermi level it is lowest (0.63) at the Fermi level."]}, "run_times": {"this_property": ["Our DFT code, r²SCAN single point with density of states (20 atoms, 243 k-points, 1,156-point k-mesh for the density of states, spin-polarised): 71 s on 16 vCPUs (AMD EPYC)."]}}